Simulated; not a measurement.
{"formula": "Ni3Si", "space_group": "Pm-3m", "property": "the elastic constants, and the bulk, shear and Young's moduli", "method": {"name": "small strains, starting from the crystal as relaxed in vdW-DF3-opt2", "program": "VASP 6.6.1", "run_in": "vdW-DF3-opt2", "as_run": ["VASP strained the relaxed crystal, in vdW-DF3-opt2."], "in_general": "The cell is strained slightly along each independent direction, its atoms are relaxed, and the elastic constants are read from the stresses, in the ground state's own method and magnetic order. The moduli are Hill's means for a dense polycrystal at 0 K. They say how a perfect crystal gives at first, and nothing of when it yields or breaks. Our DFT code, VASP or ABINIT gives the forces and stresses, and our own scripts fit the constants to them. Outside our DFT code they also relax the atoms, and they correct VASP's stress for its cutoff."}, "notes": ["VASP strained the relaxed crystal, in vdW-DF3-opt2."], "values": {"bulk_modulus_in_GPa": 223, "shear_modulus_in_GPa": 106, "Young's_modulus_in_GPa": 275}, "structure": {"cell": {"a": 3.487}, "sites": [["Ni", "3c", 0, 0.5, 0.5], ["Si", "1a", 0, 0, 0]], "relaxed_in": "vdW-DF3-opt2", "starting_structure": "a calculated one from the Materials Project"}, "notes_on_the_results": {"notes": ["Elastic constants in GPa (atoms relaxed under strains of about 2%): C₁₁ = 324, C₁₂ = 173, C₄₄ = 134.", "A polycrystal, by Hill's mean: bulk modulus 223 GPa, shear modulus 106 GPa, Young's modulus 275 GPa, Poisson's ratio 0.29."]}, "run_times": {"this_calculation": ["The learned potential PET-OMat, finite-difference Hessian to precondition DFT's relaxation, 2 runs (4 atoms): 1 s each on 4 vCPUs (AMD EPYC).", "VASP, vdW-DF3-opt2 relaxation in a fixed cell for the elastic constants, 2 runs (4 atoms, 21×21×21 k-mesh, 1 step): 3.8 to 5.4 min each on 16 vCPUs.", "Together these used 2.5 vCPU-hours."]}}